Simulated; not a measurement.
{"formula": "TaNi2Au", "space_group": "I-4m2", "property": "magnetic moments under pressure", "method": {"name": "r²SCAN, from cells of slightly less and more volume with the shape and atoms relaxed, at 0 K", "program": "dft", "known_error": "In our tests of r²SCAN on three strongly magnetic metals, the net moment's fall with pressure was within 12% of the measured one in two of them, but three times too small in YFe₂, and in 29 crystals whose d ln m/d ln V was 1 or more, another meta-GGA found no magnetic order in half, and typically differed by a factor of two in the rest."}, "notes": ["The values leave out spin–orbit coupling."], "caution": "The crystal's structure or ground state is in some doubt; see the notes after the results.", "values": {"log_moment_slope_with_log_volume": 12.3, "hydrostatic_bulk_modulus_GPa": 226}, "structure": {"cell": {"a": 3.694, "c": 8.052}, "sites": [["Ta", "2a", 0, 0, 0], ["Ni", "2b", 0, 0, 0.5], ["Ni", "2c", 0, 0.5, 0.25], ["Au", "2d", 0, 0.5, 0.75]], "relaxed_in": "r²SCAN", "starting_structure": "a calculated one from the Alexandria database"}, "ground_state": {"method": "r²SCAN", "program": "dft", "energy_above_hull_meV_per_atom": 95, "magnetic_order": "ferromagnetic", "kind_of_order_is_decided_in_this_method": false}, "notes_on_the_results": {"notes": ["With 2% less and more volume (steps of 0.02 in ln V), and the shape and atoms relaxed, in the same magnetic order, the pressure changes by +4.73 and −4.30 GPa, which is a bulk modulus of 226 GPa. Each 1% of volume changes a by 0.35% and c by 0.31%.", "The integral of the spin density's size, which is 0.09 μB per atom, changes by −28.00% when squeezed and by +21.15% when stretched, so d ln m/d ln V is 12.29. The net moment changes by −0.069 and +0.047 μB per formula unit.", "The remaining notes are on the crystal's structure and ground state.", "The magnetic order is undecided, since the lowest states are too close to rank with confidence. DFT often gives a metal weak moments that the real one lacks, so this one's may not be real."]}, "run_times": {"this_property": ["r²SCAN relaxation in a fixed cell, 7 runs (4 atoms, 3,888 k-points, spin-polarised, 1 step): 8 to 31 s each on 16 vCPUs, summing to 1.8 min."]}}